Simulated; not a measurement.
{"formula": "Ca2Rh", "space_group": "C2/m", "property": "optical response and colour of a metal", "method": {"name": "r²SCAN", "program": "dft", "known_error": "In our tests on 21 metals, its reflectance near 633 nm missed the measured one by 4 percentage points in the median, but by 19 to 28 in copper, TiN and AuAl₂, and in an earlier test by 38 in VN."}, "notes": ["The spectrum is that of independent particles, without local fields or spin–orbit coupling. The free electrons' damping isn't calculated, but taken as 0.1 eV. The transitions between bands are smeared by 0.1 eV, and their lifetimes, which would smooth peaks and dips, are left out.", "A reflectance is a flat surface's at normal incidence, and the colour is that of its mirror reflection in daylight. They and ε are means over polarisations. The film is free-standing and has that mean ε, and the sunlight is AM1.5G. The sphere is far smaller than the wavelength, and a value for a range is a mean over photon energy.", "The lowest plasmon is taken as the first energy at which ε₁ rises through zero with an ε₂ under 2, or under 5 if that zero is sharp. The strongest peak of energy loss can lie far higher. Over 8 eV ε₁ often grazes zero, so the plasmon can be many eV wide, and another zero could have counted. Its energy hasn't been tested against measurement."], "caution": "The crystal's structure or ground state is in some doubt; see the notes after the results.", "values": {"unscreened_plasma_energy_of_free_electrons_eV": 3.36, "least_unscreened_plasma_energy_over_polarisations_eV": 2.57, "polarisation_of_plasmon_and_onset": "in the direction in which the crystal conducts best", "lowest_plasmon_eV": 9.22, "interband_onset_eV": null, "reflectance_percent": {"450 nm": 46, "550 nm": 48, "633 nm": 52, "650 nm": 52}, "permittivity_at_633_nm": {"ε1": -2.4, "ε2": 14}, "interband_ε2": {"0.5 eV": 32, "0.75 eV": 25, "1 eV": 22, "1.25 eV": 19, "1.5 eV": 17, "2 eV": 13, "3 eV": 9.2, "5 eV": 3.2}, "plasmonic_quality_−ε1/ε2_at_633_nm": 0.18, "colour_CIELAB": {"L*": 75, "a*": 1, "b*": 3, "C*": 3}, "sunlight_absorbed_by_an_opaque_piece_percent": 46, "daylight_through_a_10_nm_film_percent": 35, "width_of_hyperbolic_range_eV": 0.0, "absorption_of_a_small_sphere_in_water_um2_per_um3": {"400 to 700 nm": 24, "700 to 1350 nm": 7.4}, "mean_interband_ε2_from_800_to_2500_nm": 22}, "structure": {"cell": {"a": 11.168, "b": 4.238, "c": 8.107, "beta": 123.29}, "sites": [["Ca", "4i", 0.0841, 0, 0.3748], ["Ca", "4i", 0.3103, 0, 0.9045], ["Rh", "4i", 0.3712, 0, 0.3352]], "relaxed_in": "r²SCAN", "starting_structure": "a calculated one from the Alexandria database"}, "ground_state": {"method": "r²SCAN", "program": "dft", "energy_above_hull_meV_per_atom": 35, "magnetic_order": "none"}, "notes_on_the_results": {"notes": ["The free electrons' plasma energy is 3.36 eV (4.2 perpendicular to the bc plane, 3.1 along c and 2.6 along b). The plasmon is given for light polarised in the direction in which the crystal conducts best. With the transitions between bands, the lowest plasmon lies at 9.22 eV, where that polarisation's ε₁ rises through zero and ε₂, with the free electrons' part, is 0.85.", "For light polarised in the direction in which the crystal conducts best, the ε₂ of the transitions between bands is already over 1 at 0.3 eV, the lowest energy that is looked at, so no onset is given. A clear window, in which it stays under 1 just above the plasmon, is looked for only where the plasmon lies under 5 eV.", "At 633 nm, depending on the polarisation, the reflectance runs from 49 to 54%, a contrast of 6 points by the unrounded values.", "The absorption of a small sphere of it in water has no strong, clear peak between 0.5 and 5 eV, but rises to 117 μm² per μm³ by 5 eV. The sphere's plasmon needs ε₁ near −3.5 and a small ε₂.", "From 0.45 eV to 1.78 eV, ε₁ is negative for one polarisation and positive for another, and that is the widest of several such stretches. But to count as hyperbolic it has to be larger in size than ε₂ in both, and no such range is 0.05 eV wide. Within that stretch it comes nearest at 1.21 eV, where ε is −12 + 17i at 58° from a and 6.6 + 20i along b.", "The remaining notes are on the crystal's structure and ground state.", "Another structure of this formula, one from Alexandria in space group I4/mcm, lies 18 meV per atom below the crystal."]}, "run_times": {"this_property": ["r²SCAN single point with independent-particle optics (6 atoms, 400 k-points, 200-point k-mesh for the optics, 113 bands, k·p interpolation between the k-points): 77 s on 4 vCPUs (AMD EPYC)."]}}